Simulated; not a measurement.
{"formula": "Na3In3TeS8", "space_group": "R-3m", "property": "band gap", "method": {"name": "HSE06, without phonons or spin–orbit coupling, but for the values that name the coupling", "program": "dft", "known_error": "In our tests on 150 semiconductors to which it gave 1 to 4 eV, HSE06 missed the measured gap by 0.3 eV on average, and was up to about 1 eV too narrow in ionic ones."}, "notes": ["HSE06's band edges were sought on its k-mesh, at points where the ground state's bands lie at or near their edges, and where its own levels pointed to a narrower gap. So a place that symmetry doesn't fix is usually taken from those bands, and is only rough.", "The change that spin–orbit coupling makes to the gap is from HSE06 made self-consistent with it.", "Coordinates of k are in the reciprocal axes of the conventional cell."], "values": {"band_gap_eV": 1.87, "gap_type": "indirect", "valence_top_at": "near k = (0.31, 0.39, 0.5)", "conduction_bottom_at": "Γ", "least_direct_gap_eV": 2.35, "least_direct_gap_at": "zone-boundary point k = (0.5, 0, 0.5)", "band_gap_with_spin_orbit_eV": 1.87, "least_direct_gap_with_spin_orbit_eV": 2.29}, "structure": {"cell": {"a": 7.623, "c": 20.149}, "sites": [["Na", "9d", 0.5, 0, 0.5], ["In", "9e", 0.5, 0, 0], ["Te", "3a", 0, 0, 0], ["S", "6c", 0, 0, 0.2612], ["S", "18h", 0.165, 0.835, 0.5926]], "relaxed_in": "r²SCAN", "starting_structure": "a calculated one from the Alexandria database"}, "ground_state": {"method": "r²SCAN", "program": "dft", "energy_above_hull_meV_per_atom": 20, "band_gap_eV": 1.49, "band_gap_with_spin_orbit_eV": 1.49, "magnetic_order": "none"}, "run_times": {"this_property": ["HSE06 single point with band energies, 2 runs (15 atoms): 14 s (4×4×4 k-mesh, bands at 1 k-point) and 19 s (16 k-points, bands at 2 k-points) on 16 vCPUs.", "HSE06+SOC single point with band energies (15 atoms, 16 k-points, bands at 2 k-points): 2.9 min on 16 vCPUs (Intel Xeon).", "Together these used 55 vCPU-minutes."]}}